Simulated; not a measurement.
{"formula": "RbH3Cl4", "space_group": "R-3c", "property": "band gap", "method": {"name": "HSE06, without phonons or spin–orbit coupling, but for the values that name the coupling", "program": "dft"}, "notes": ["Coordinates of k are in the reciprocal axes of the conventional cell."], "structure": {"cell": {"a": 9.808, "c": 13.341}, "sites": [["Rb", "6b", 0, 0, 0], ["H", "18e", 0.2011, 0, 0.25], ["Cl", "6a", 0, 0, 0.25], ["Cl", "18e", 0.3378, 0, 0.25]], "relaxed_in": "r²SCAN", "starting_structure": "a calculated one, made by putting other elements into a structure from the Materials Project or the Crystallography Open Database and relaxing it with the learned potential PET-OMat"}, "values": {"band_gap_eV": 7.01, "gap_type": "indirect", "valence_top_at": "zone-boundary point k = (0, 0.5, 1)", "conduction_bottom_at": "Γ", "least_direct_gap_eV": 7.07, "least_direct_gap_at": "Γ", "band_gap_with_spin_orbit_eV": 6.99}, "ground_state": {"method": "r²SCAN", "program": "dft", "energy_above_hull_meV_per_atom": 0, "band_gap_eV": 6.35, "magnetic_order": "none"}, "notes_on_the_results": {"notes": ["The gap with spin–orbit coupling is HSE06's, less the 0.02 eV that the coupling takes from the gap in r²SCAN on this structure."], "on_the_method": {"known_error": "In our tests on 19 halides to which it gave over 6 eV, HSE06 was 2 eV narrower than the measured gap on average."}}, "run_times": {"this_property": ["HSE06 single point with band energies (16 atoms, 3×3×3 k-mesh, bands at 6 k-points): 34 s on 16 vCPUs (Intel Xeon).", "r²SCAN+SOC single point with band energies (16 atoms, 32 k-points, with a search for the band edges over many further k-points): 7 s on 16 vCPUs (AMD EPYC).", "Together these used 11 vCPU-minutes.", "Of these, the runs added for a study of the band edges with spin–orbit coupling (methods run: r²SCAN+SOC) used 1.9 vCPU-minutes.", "A calculation may also rest on runs that weren't added for it."]}}